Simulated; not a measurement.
{"fragment": "CH3O", "formula": "CH3O", "covered_by": "CO*, 4 in the cell, or 3.9 a nm²", "face": "Ir(111)", "about": "Part of a network of reactions for the thermal atomic layer deposition of Ir on itself. The slab was cut from the crystal at rev-vdW-DF2's lattice (a = 3.859 Å), and is 11.1 Å thick, with its lowest 67% of atoms held. In rev-vdW-DF2's tests of this slab with Cl, CO and an adatom, a finer k-mesh than the energies' moved an energy of adsorption by up to 0.02 eV (1.0%), a wider cell (where the site was the same) by 0.05 eV (2.3%), and more held layers by 0.06 eV (2.9%), where the percentages are of those energies' mean size.", "method": "Plane-wave PAW DFT in our DFT code. rev-vdW-DF2 made the structures and vibrations, from starts that learned potentials proposed, and r²SCAN+rVV10, optB88-vdW and RPBE are single points on those structures. optB88-vdW is close kin to rev-vdW-DF2, so their agreement shows little. RPBE has no dispersion, so it binds large fragments too weakly, to the slab and to each other. A star marks what is adsorbed. Energies are electronic, with no zero-point energy unless they say so. PET-MAD ran with D3 dispersion. The slab is Ir96, with its lowest 64 atoms held, in a cell of 1.03 nm² by 27.5 Å, with a dipole correction. Its k-mesh is 2×2 shifted for structures and 3×3 shifted for energies, which are extrapolated from a Gaussian smearing of 0.2 eV. Each energy had a search for lower electronic states. rev-vdW-DF2's also tested for a magnet, and the other methods have spin only where it found one. In a bond or a structure the slab's atoms are marked (s) and the layer's (l), and z is from the slab's highest atom under the layer alone. Atoms count as bonded within 1.22 times the sum of their covalent radii plus 0.1 Å, and hollows of different stacking aren't told apart. Wavenumbers are with the slab held still, so by the reduced mass the stretch of a bond to one of its atoms is too low, by up to about half where that atom is much the lighter. The layer is held still too, so the stretch of a heavy atom's bond to one of its light atoms can be several times too low. The layer's copies are spectators, and whatever the equation names is added to them. Every structure has that same count, which stay whole on the slab but are arranged anew, and its energy is taken against the layer alone, as its own search arranged it, which needn't be the lowest way. What is added can squeeze the spectators into the rest of a small cell, which can cost more than on a wide face at this coverage. Only a metal atom that is added, bare or in a complex, may bond to spectators, and not if one of its ligands is their like. Any other bond to one counts as another species, and so as another step. Whether such a layer would form, or last at a process's temperature, isn't tested here.", "the_layer_alone_in_rev-vdW-DF2": {"copies_by_their_bonds": {"C to 1 Ir": 4}}, "known_errors": ["Against 9 binding energies of H, O and small molecules on Ru, Rh and Ir, derived from measurements, the mean absolute error was 0.33 eV (29% of the mean size) in rev-vdW-DF2, 0.49 (43%) in r²SCAN+rVV10, 0.33 (29%) in optB88-vdW and 0.29 (25%) in RPBE. In rev-vdW-DF2, all of them were too strong. RPBE's error is mostly that of NH₃ and two alkanes, which it binds too weakly or not at all. In rev-vdW-DF2, 7 differences between them of over 0.2 eV (0.61 on average) were 25% off, and 100% had the right sign. So rev-vdW-DF2 missed our pass mark (0.2 eV and 25%, with differences under 50% off and 85% right in sign). Trends between faces are barely tested. No measured case had a halogen, a precursor or a large ligand, or was on Mo or a compound.", "That check is of clean faces. Among spectators only two values were checked, water's binding among O on Ru and CO's barrier to burning among O on Rh (with 0.44 of a layer, against the measured 0.5), and the mean absolute error was 0.18 eV (20% of the mean size) in rev-vdW-DF2, 0.33 (37%) in r²SCAN+rVV10, 0.18 (21%) in optB88-vdW and 0.27 (30%) in RPBE. These are too few for a pass.", "A lower arrangement may exist. A fragment that is no step's reactant has seldom had such a start.", "Of 161 random states and tops on covered faces, a search twice as long from another seed found one lower by over 0.1 eV for 29 (18%), by 1.12 eV at most, and only a higher one for 25. It found one for 1 of the 2 that had none.", "In 14 random cases with no spin in the narrower cells, VASP's r²SCAN+rVV10 gave the saddles' heights over their two ends within 0.008 eV of this program's on average (1.0% of their mean size), and 0.04 eV at worst."], "search": "The learned potential PET-MAD relaxed 72 starts, and then 32 changes to the lowest. Another learned potential relaxed the lowest again. DFT relaxed 5 of the proposed structures.", "reaction": "CH4(g) + H2O(g) → CH3O* + 1.5 H2(g)", "its_energy_eV": {"covered": {"rev-vdW-DF2": 1.26, "r²SCAN+rVV10": 1.23, "optB88-vdW": 1.18, "RPBE": 2.2, "range": "1.02 eV, 70% of their mean size (0.08 eV without RPBE)", "signs": "agree"}, "clean": {"rev-vdW-DF2": 1.13, "r²SCAN+rVV10": 1.09, "optB88-vdW": 1.07, "RPBE": 1.99}}, "rise_from_the_clean_face_eV": {"rev-vdW-DF2": 0.14, "r²SCAN+rVV10": 0.14, "optB88-vdW": 0.11, "RPBE": 0.21, "range": "0.10 eV, 67% of their mean size (0.03 eV without RPBE)", "signs": "agree"}, "in_rev-vdW-DF2": {"bonded": "O to 2 Ir", "bonded_on_the_clean_face": "O to 3 Ir", "bonds_to_the_slab_Å": {"O5–Ir(s)": [2.15, 2.16]}, "own_bonds_Å": {"C1–H2": 1.1, "C1–H3": 1.11, "C1–H4": 1.1, "C1–O5": 1.44}, "bader_charge_e": -0.37, "bader_charges_e": {"C1": 0.46, "H2": 0.04, "H3": 0.02, "H4": 0.04, "O5": -0.93}, "work_function_eV": {"the_layer_alone": 5.99, "with_it": 5.62}, "wavenumbers_cm-1": "83 119 178 252 305 358 943 1094 1116 1389 1403 1413 2869 2970 3011", "to_the_nearest_spectators_Å": ["H2–O(l) 3.16", "H3–C(l) 3.18", "O5–C(l) 3.24"], "structure_Å": "C1 0.00 0.00 2.61; H2 -0.27 0.90 3.18; H3 -0.92 -0.54 2.31; H4 0.63 -0.66 3.22; O5 0.76 0.41 1.46; Ir(s) -0.14 1.45 -0.20; Ir(s) 1.16 -0.89 -0.20; O(l) -1.47 3.81 3.00; C(l) -4.05 -0.87 1.83; C(l) 3.72 -0.84 1.81"}, "run_times": ["a search for a fragment's layers with the learned potential PET-MAD (136 atoms): 3,047 s on 16 vCPUs (AMD EPYC).", "anneals by molecular dynamics, and relaxations with a learned potential, and not DFT (104 atoms): 102 s on one shared H100.", "relaxations with a learned potential, and not DFT, 2 runs (104 to 109 atoms): 1 to 2 s each on one shared H100.", "rev-vdW-DF2 relaxation of a slab in our DFT code, 10 runs (104 to 109 atoms): 62 to 551 s each on 16 vCPUs (AMD EPYC, Intel Xeon).", "rev-vdW-DF2 single point on a slab in our DFT code, with a search for lower electronic states, 4 runs (104 to 109 atoms): 61 to 2,058 s each on 16 vCPUs (AMD EPYC, Intel Xeon).", "a search for a fragment's poses with the learned potential PET-MAD (101 atoms): 302 s on 16 vCPUs (AMD EPYC).", "a search for a fragment's poses among spectators with the learned potential PET-MAD (109 atoms): 428 s on 16 vCPUs (Intel Xeon).", "r²SCAN+rVV10 single point on a slab in our DFT code, with a search for lower electronic states, 2 runs (104 to 109 atoms): 226 to 285 s each on 16 vCPUs (AMD EPYC).", "optB88-vdW single point on a slab in our DFT code, with a search for lower electronic states, 2 runs (104 to 109 atoms): 69 to 135 s each on 16 vCPUs (AMD EPYC).", "RPBE single point on a slab in our DFT code, with a search for lower electronic states, 2 runs (104 to 109 atoms): 55 to 68 s each on 16 vCPUs (AMD EPYC).", "rev-vdW-DF2 force constants of an adsorbate by finite differences in our DFT code (109 atoms): 1,432 s on 16 vCPUs (Intel Xeon)."]}